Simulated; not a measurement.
{"formula": "Ta4BAs", "space_group": "P4/mcc", "property": "electric field gradients and quadrupole couplings", "method": {"name": "r²SCAN", "program": "dft", "known_error": "In our tests on 74 crystals, 83 quadrupole couplings of various elements lay typically 10% from the measured ones, and within 25% four times in five, though small ones can be far off."}, "notes": ["The gradients are for atoms at rest. Vzz is the tensor's principal value of largest size. A coupling is the size of eQVzz/h, for the isotope's tabulated quadrupole moment Q (Stone, IAEA, INDC(NDS)-0833, 2021).", "Spin–orbit coupling is left out, which can move the gradients at and beside Ta. In our tests it moved some heavy elements' by next to nothing, and Bi's in Bi₂Se₃ by over half."], "caution": "Some of these results are doubtful; see the notes after them.", "structure": {"cell": {"a": 5.931, "c": 5.157}, "sites": [["Ta", "8m", 0.1458, 0.3157, 0], ["B", "2a", 0, 0, 0.25], ["As", "2c", 0.5, 0.5, 0.25]], "relaxed_in": "r²SCAN", "starting_structure": "a calculated one from the Alexandria database"}, "values": {"sites": {"Ta": {"Vzz_1e21_V_per_m2": -13.4, "asymmetry": 0.77, "isotope": "181Ta", "quadrupole_coupling_size_MHz": 1029, "highest_NQR_line_MHz": 207}, "B": {"Vzz_1e21_V_per_m2": 1.16, "asymmetry": 0.0, "isotope": "11B", "quadrupole_coupling_size_MHz": 1.14, "highest_NQR_line_MHz": 0.57}, "As": {"Vzz_1e21_V_per_m2": 16.2, "asymmetry": 0.0, "Vzz_axis": "along c (towards a neighbouring As)", "isotope": "75As", "quadrupole_coupling_size_MHz": 122, "highest_NQR_line_MHz": 60.9}}}, "ground_state": {"method": "r²SCAN", "program": "dft", "energy_above_hull_meV_per_atom": 105, "magnetic_order": "none"}, "notes_on_the_results": {"notes": ["By Löwdin's projections, As's p orbital along the axis of Vzz holds 1.02 electrons, and the two across it 1.28 each on average. These counts move charge from anions to cations, so they compare only between sites with like neighbours, and to about 0.03 electron. In our tests such counts followed large changes of a gradient, but not always those of about 10%.", "At Ta and B, a coarser mesh of k-points may change the gradient by up to a quarter, or by 0.04 × 10²¹ V/m² where it is small."]}, "run_times": {"this_property": ["r²SCAN single point with electric field gradients (12 atoms, 1,024 k-points): 15 s on 16 vCPUs (Intel Xeon).", "r²SCAN single point with electric field gradients (12 atoms, 490 k-points): 32 s on 4 vCPUs (Intel Xeon).", "r²SCAN single point (12 atoms, 490 k-points): 39 s on 4 vCPUs (Intel Xeon).", "Together these used 8.7 vCPU-minutes."]}}